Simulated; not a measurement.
{"formula": "In2GeTe4", "space_group": "I-42m", "property": "orbital make-up of the electronic states", "method": {"name": "r²SCAN+rVV10, with Löwdin's projections of the states", "program": "our DFT code", "known_error": "In our tests on 61 crystals, our DFT code and VASP agreed within 0.05 eV on a centre and 1 point on a share nine times in ten, but another choice of orbitals often changes a share by 10 to 60% of itself, and typically moves a centre by 0.1 eV, or by 0.3 for an early metal's d and 0.7 for a metal's p."}, "notes": ["Our DFT code projects the states on free atoms' orbitals, made orthogonal by Löwdin's method, and our own script averages over energy, so counts and shares are approximate.", "A shell's centre is the mean energy of the middle 80% of its filled states, over all its element's atoms, and its marks are the means around their 10% and 90% points. Its count includes its share of the bonds, so a formally empty shell has one too.", "Energies are from the Fermi level, and states are counted down to −17 eV. A shell may have gaps between its marks, so its centre is a mean and needn't be a level. Weight in a distant band can pull a mark far out, and the centre too.", "Densities of states are of both spins, and are converged to about 5%, except beside narrow peaks and in dips. Those at the Fermi level are averaged over about 0.1 eV, so beside a steep edge they take in its tail.", "The rest of the states lies in shells that aren't named, such as most elements' outer s, or in no orbital, as between the atoms.", "These states are calculated without spin–orbit coupling, which would split In 5p and Te 5p."], "caution": "The crystal's structure or ground state is in some doubt; see the notes after the results.", "values": {"filled_shells": {"In 5s": {"electrons_per_atom": 1.1, "centre_eV": -6.91, "lower_mark_eV": -12.2, "upper_mark_eV": -4.9}, "In 5p": {"electrons_per_atom": 1.7, "centre_eV": null, "lower_mark_eV": null, "upper_mark_eV": -2.3}, "Ge 4s": {"electrons_per_atom": 1.9, "centre_eV": -7.54, "lower_mark_eV": -11.0, "upper_mark_eV": -0.8}, "Ge 4p": {"electrons_per_atom": 2.1, "centre_eV": null, "lower_mark_eV": null, "upper_mark_eV": -2.0}, "Te 5s": {"electrons_per_atom": 1.7, "centre_eV": -11.75, "lower_mark_eV": -12.6, "upper_mark_eV": -7.7}, "Te 5p": {"electrons_per_atom": 4.3, "centre_eV": -3.24, "lower_mark_eV": -6.0, "upper_mark_eV": -1.4}}, "states_at_the_fermi_level_per_eV_per_atom": 0.031, "mean_states_per_eV_per_atom_in_ranges_from_the_fermi_level": {"−1.5 to 0 eV": 0.2, "−0.3 to 0 eV": 0.16, "0 to 0.3 eV": 0.029, "0 to 1.5 eV": 0.45}, "shares_at_the_fermi_level_percent": {"Te 5p": 72, "Ge 4s": 15, "In 5p": 4, "In 5s": 3, "Ge 4p": 2, "Te 5s": 1, "the rest": 2}, "states_at_the_fermi_level_per_eV_per_atom_of_its_element": {"In 5s": 0.003, "In 5p": 0.005, "Ge 4s": 0.033, "Ge 4p": 0.003, "Te 5s": 0.001, "Te 5p": 0.039}}, "structure": {"cell": {"a": 6.245, "c": 12.823}, "sites": [["In", "4d", 0, 0.5, 0.25], ["Ge", "2a", 0, 0, 0], ["Te", "8i", 0.2165, 0.2165, 0.3846]], "relaxed_in": "r²SCAN+rVV10", "starting_structure": "a calculated one from the Alexandria database"}, "ground_state": {"method": "r²SCAN+rVV10", "program": "our DFT code", "energy_above_hull_meV_per_atom": 114, "magnetic_order": "none"}, "notes_on_the_results": {"notes": ["Part of In 5p lies far down, among the s bands, which pull its lower mark down to −12.0 eV, and can pull its centre too, which comes out at −5.28 eV, so neither is given as a value.", "Part of Ge 4p lies far down, among the s bands, which pull its lower mark down to −9.3 eV, and can pull its centre too, which comes out at −3.77 eV, so neither is given as a value.", "Within 1.5 eV of the Fermi level the density of states, per eV and atom and averaged over about 0.1 eV, is highest (0.85) at +1.25 eV. Within 1.5 eV of the Fermi level it is lowest (0.017) at +0.05 eV.", "The remaining notes are on the crystal's structure and ground state.", "The ground state's bands, in r²SCAN+rVV10, touch or overlap only slightly, and that functional can close a real gap."]}, "run_times": {"this_property": ["Our DFT code, r²SCAN+rVV10 single point with density of states (7 atoms, 7×7×7 k-mesh, 12×12×12 k-mesh for the density of states): 29 s on 16 vCPUs (AMD EPYC)."]}}